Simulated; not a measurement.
{"formula": "Cr5Se6", "space_group": "P-31c", "property": "orbital make-up of the electronic states", "method": {"name": "r²SCAN, with Löwdin's projections of the states", "program": "our DFT code", "known_error": "In our tests on 61 crystals, our DFT code and VASP agreed within 0.05 eV on a centre and 1 point on a share nine times in ten, but another choice of orbitals often changes a share by 10 to 60% of itself, and typically moves a centre by 0.1 eV, or by 0.3 for an early metal's d and 0.7 for a metal's p."}, "notes": ["Our DFT code projects the states on free atoms' orbitals, made orthogonal by Löwdin's method, and our own script averages over energy, so counts and shares are approximate.", "A shell's centre is the mean energy of the middle 80% of its filled states, over all its element's atoms, and its marks are the means around their 10% and 90% points. Its count includes its share of the bonds, so a formally empty shell has one too.", "Energies are from the Fermi level, and states are counted down to −17 eV. A shell may have gaps between its marks, so its centre is a mean and needn't be a level. Weight in a distant band can pull a mark far out, and the centre too.", "Densities of states are of both spins, and are converged to about 5%, except beside narrow peaks and in dips. Those at the Fermi level are averaged over about 0.1 eV, so beside a steep edge they take in its tail.", "The rest of the states lies in shells that aren't named, such as most elements' outer s, or in no orbital, as between the atoms. Most metals' empty p shells aren't projected on, so their neighbours' counts and shares take in part of that weight.", "These states are calculated without spin–orbit coupling, which would split Se 4p.", "The remaining notes are on the crystal's structure and ground state.", "Without a U, r²SCAN can turn an insulating sulfide or selenide with moments into a metal, as r²SCAN did GaV₄S₈ in our tests, though most such metals had no gap in HSE06 either.", "r²SCAN can give a metal moments that are too large, or that the real one lacks, and can choose the wrong order.", "r²SCAN's large moments on Cr made several metals' volumes over 5% too large in our tests.", "r²SCAN puts the magnetic metals Cr, Fe and Co too low in energy beside many of their compounds, so this crystal's energy above the hull may be too high."], "caution": "The crystal's structure or ground state is in some doubt; see the notes after the results.", "values": {"filled_shells": {"Cr 3d": {"electrons_per_atom": 4.8, "centre_eV": -2.56, "lower_mark_eV": -5.0, "upper_mark_eV": -1.0}, "Se 4p": {"electrons_per_atom": 4.7, "centre_eV": -4.01, "lower_mark_eV": -5.9, "upper_mark_eV": -1.9}}, "states_at_the_fermi_level_per_eV_per_atom": 0.37, "mean_states_per_eV_per_atom_in_ranges_from_the_fermi_level": {"−1.5 to 0 eV": 0.39, "−0.3 to 0 eV": 0.31, "0 to 0.3 eV": 0.33, "0 to 1.5 eV": 0.49}, "shares_at_the_fermi_level_percent": {"Cr 3d": 62, "Se 4p": 27, "the rest": 11}, "states_at_the_fermi_level_per_eV_per_atom_of_its_element": {"Cr 3d": 0.5, "Se 4p": 0.18}}, "structure": {"cell": {"a": 6.43, "c": 12.176}, "sites": [["Cr", "2a", 0, 0, 0.25], ["Cr", "2b", 0, 0, 0], ["Cr", "2c", "1/3", "2/3", 0.25], ["Cr", "4f", "1/3", "2/3", 0.5096], ["Se", "12i", 0.0107, 0.3375, 0.1205]], "relaxed_in": "r²SCAN", "starting_structure": "a guess, made by putting other elements into another crystal's structure, and relaxing or resizing it with learned potentials"}, "ground_state": {"method": "r²SCAN", "program": "our DFT code", "energy_above_hull_meV_per_atom": 3, "magnetic_order": "ferromagnetic"}, "notes_on_the_results": {"notes": ["Within 1.5 eV of the Fermi level the density of states, per eV and atom and averaged over about 0.1 eV, is highest (0.86) at the lower end of that range. Within 1.5 eV of the Fermi level it is lowest (0.14) at −0.90 eV.", "The remaining notes are on the crystal's structure and ground state.", "The Cr ions lie on a symmetry axis and, by a rough count from the net moment, may have their d level partly filled, and no run started from a Jahn–Teller distortion that alternates from ion to ion. So r²SCAN could have missed a gap that needs such a distortion, or an order of the orbitals or charges."]}, "run_times": {"this_property": ["Our DFT code, r²SCAN single point with density of states (22 atoms, 147 k-points, 864-point k-mesh for the density of states, spin-polarised): 2.8 min on 16 vCPUs (Intel Xeon)."]}}